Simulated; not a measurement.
{"material": "amorphous Si₇₆Al₂₄ oxynitride with 57% N", "family": "silicate glasses and oxynitrides", "design": {"base": "Si", "second": "Al", "second_percent": 24, "third": null, "third_percent": 0, "fourth": null, "fourth_percent": 0, "nitrogen": 57}, "nominal_atomic_percent": {"Al": 9.74, "N": 33.86, "O": 25.54, "Si": 30.86}, "method": "The learned potential PET-MAD-S 1.6 cooled 6 melts of about 100 atoms (starting temperature 3900 to 4200 K) at 86 to 93 K/ps, with its pressure corrected to DFT's, to 45% of their starting temperature, and then to 300 K in a few ps. r²SCAN+rVV10 then relaxed each glass's atoms and volume at 0 K. Springs kept the hot anions from pairing. So fast a quench leaves more disorder than a real glass has, and the composition may really crystallise or unmix. VASP then calculated the cells in r²SCAN+rVV10 at one k-point, without spin. A learned potential proposes how the ions follow a strain or a field, and directions in which it slides are pinned. That can leave one cell's modulus a fifth too high. The moduli are Voigt's averages, an upper bound. Neighbours are counted within 1.32 times the cation's usual distance to its three nearest anions, and their means are over the cations. The mean bond length averages each kind of bond's median. The formation energy is from the elements' crystals and molecules, with no correction. The electrons' responses are plain r²SCAN's. The spectrum is of independent electrons on a finer mesh, with the empty bands raised by HSE06's shift. Tauc's line is fitted where α is 30,000 to 200,000 per cm, and no gap is given where it ends well below the cells' lowest transitions. The index is at 633 nm, from ε∞ in a finite field, with that spectrum's dispersion.", "check_against_measurements": {"summary": "Against measurements on dense films and bulk glasses of oxides and oxynitrides, this method's mean error, and its root-mean-square error in a change, were: density 1% low and 5% (45 cases); Young's modulus 18% low and 21% (29 cases); index 1% high and 3% (34 cases); dielectric constant κ 3% low and 37% (76 cases); Tauc gap 13% low and 23% (31 cases, and 1 with no value). Over amorphous materials of all sorts, they were 1% high and 2% for 50 bond lengths, and 1% high and 13% for 53 coordination numbers. No formation energy or thermal conductivity was compared.", "properties": {"density": {"bar": "met", "least_change_taken_as_resolved": "12%"}, "Young's modulus": {"bar": "missed, with an error in a change of 21% (23% among films), against a bar of 11% and 64% for predicting no change", "least_change_taken_as_resolved": "26%"}, "refractive index": {"bar": "missed, with an error in a change of 4.1% among films, against a bar of 3.5% and 19% for predicting no change", "least_change_taken_as_resolved": "7%"}, "dielectric constant κ": {"bar": "missed, with an error in a change of 37% (45% among films), against a bar of 15% and 90% for predicting no change", "least_change_taken_as_resolved": "45%"}, "Tauc gap": {"bar": "missed, with an error in a change of 23%, against a bar of 9% and 39% for predicting no change", "least_change_taken_as_resolved": "26%"}, "mean bond length": {"bar": "missed, with an error in a change of 2.7% among films, against a bar of 2% and 22% for predicting no change", "least_change_taken_as_resolved": "4%"}, "mean coordination number": {"bar": "missed, with an error in a change of 13% (15% among films), against a bar of 10% and 69% for predicting no change", "least_change_taken_as_resolved": "17%"}}}, "density_g_per_cm3": {"mean": 2.899, "standard_error": 0.04, "cells": 6}, "youngs_modulus_gpa": {"mean": 184.605, "standard_error": 6.614, "cells": 6}, "refractive_index": {"mean": 1.826, "standard_error": 0.01, "cells": 4}, "static_dielectric_constant": {"mean": 7.089, "standard_error": 0.209, "cells": 4}, "tauc_gap_ev": {"mean": 4.897, "standard_error": 0.079, "cells": 4}, "mean_coordination": {"mean": 4.041, "standard_error": 0.027, "cells": 6}, "mean_bond_length_angstrom": {"mean": 1.735, "standard_error": 0.003, "cells": 6}, "formation_energy_ev_per_atom": {"mean": -1.862, "standard_error": 0.007, "cells": 6}, "neighbours": {"Al": {"N": {"number": 2.237, "median_distance_angstrom": 1.882}, "O": {"number": 1.932, "median_distance_angstrom": 1.805}}, "N": {"Al": {"number": 0.65, "median_distance_angstrom": 1.882}, "Si": {"number": 2.468, "median_distance_angstrom": 1.728}}, "O": {"Al": {"number": 0.74, "median_distance_angstrom": 1.805}, "Si": {"number": 1.552, "median_distance_angstrom": 1.638}}, "Si": {"N": {"number": 2.708, "median_distance_angstrom": 1.728}, "O": {"number": 1.292, "median_distance_angstrom": 1.638}}}, "spectrum": {"note": "Near and below the gap it includes the defect states that so fast a quench leaves.", "photon_energy_ev": [3.9, 4.4, 4.9, 5.4, 5.9, 6.4, 6.9, 7.4, 7.9], "epsilon_2": [0.018, 0.021, 0.068, 0.111, 0.29, 0.549, 0.846, 1.298, 1.772]}, "notes_on_the_results": {"remarks": ["HSE06's highest filled and lowest empty levels at Γ, which may be a defect's, lie 3.52, 4.15, 4.90, 4.24 eV apart in the cells. It puts the six levels on each side of the gap 0.94 eV further apart, on average, than r²SCAN does.", "Tauc's line is fitted to the cells' mean r²SCAN spectrum of independent electrons, raised by that much, where α is 30,000 to 200,000 cm⁻¹. α first reaches 10,000 cm⁻¹ at 5.00 eV and 100,000 cm⁻¹ at 6.60 eV.", "The cells' own indices are 1.839, 1.835, 1.833, 1.797, and those cells' mean density is 2.851 g/cm³."]}, "run_times": ["melt and quench on the learned potential PET-MAD-S 1.6, 6 runs (96 to 101 atoms): 6,326 to 7,025 s each on 4 vCPUs (AMD EPYC).", "r²SCAN+rVV10 relaxation in VASP, 6 runs (96 to 101 atoms): 193 to 371 s each on 16 vCPUs (AMD EPYC).", "r²SCAN response to a field in VASP, 4 runs (96 to 101 atoms): 623 to 880 s each on 16 vCPUs (AMD EPYC).", "r²SCAN+rVV10 force constants in VASP, 4 runs (96 to 101 atoms): 361 to 723 s each on 16 vCPUs (AMD EPYC).", "r²SCAN+rVV10 elastic constants in VASP, 6 runs (96 to 101 atoms): 442 to 727 s each on 16 vCPUs (AMD EPYC, Intel Xeon).", "HSE06 levels in VASP, 4 runs (96 to 101 atoms): 84 to 139 s each on 16 vCPUs (AMD EPYC, Intel Xeon).", "r²SCAN optical spectrum in VASP, 4 runs (96 to 101 atoms): 421 to 645 s each on 16 vCPUs (AMD EPYC)."]}